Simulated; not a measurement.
{"formula": "USbSe", "space_group": "P4/nmm", "property": "plasma frequency and Fermi velocity", "method": {"name": "r²SCAN+rVV10", "program": "The DFT code and BoltzTraP2 26.3.1", "known_error": "In our tests on 28 metals, its plasma frequencies missed the measured ones by 13% in the median and were mostly too high, most of all in the magnets Fe and FeSn, at 1.7 and 2.6 times the measured."}, "notes": ["BoltzTraP2 interpolated the bands from 2176 irreducible k-points. The sums over the Fermi surface are at 300 K, without spin–orbit coupling. The plasma frequency is Drude's, unscreened. All electrons are taken to have one mean free path λ, which isn't calculated. Correlations that make electrons heavier are left out.", "In reality an actinide's 5f bands are much changed by spin–orbit coupling and by correlation, which are left out, so these figures are only a rough guide wherever those bands reach the Fermi level.", "These are the figures of the magnetic order that is given, and can change much with that order.", "The remaining notes are on the crystal's structure and ground state.", "A partly filled 5f shell has several states in r²SCAN, and a calculation can end in one that is up to 0.1 eV per atom above the lowest, with another gap and another ranking of the magnetic orders. In our tests, r²SCAN's volumes for metals with moments on uranium ran from 4% too small to 7% too large.", "DFT can miss strong correlation in the 5f bands of uranium, so the real states at the Fermi level may be quite different.", "r²SCAN+rVV10 can give a metal moments that are too large, or that the real one lacks, and can choose the wrong order."], "caution": "The crystal's structure or ground state is in some doubt; see the notes after the results.", "structure": {"origin_choice": 2, "cell": {"a": 4.19, "c": 8.856}, "sites": [["U", "2c", 0.25, 0.25, 0.2904], ["Sb", "2a", 0.75, 0.25, 0], ["Se", "2c", 0.25, 0.25, 0.6292]], "relaxed_in": "r²SCAN+rVV10", "starting_structure": "a calculated one from the Materials Project"}, "values": {"plasma_frequency_eV": 4.05, "rms_fermi_velocity_1e5_m_per_s": 5.25, "resistivity_times_mean_free_path_1e-16_ohm_m2": 27.0, "lowest_plasma_frequency_eV": 0.56, "highest_plasma_frequency_eV": 4.94, "resistivity_times_mean_free_path_along_best_axis_1e-16_ohm_m2": 18.8, "resistivity_times_mean_free_path_along_worst_axis_1e-16_ohm_m2": 201, "spin_polarisation_of_current_percent": -71}, "ground_state": {"method": "r²SCAN+rVV10", "program": "dft", "energy_above_hull_meV_per_atom": 0, "magnetic_order": "ferromagnetic", "kind_of_order_is_decided_in_this_method": false}, "notes_on_the_results": {"notes": ["The plasma frequency is 4.94 eV in the ab plane and 0.56 along c, with a root mean square of 4.05.", "The resistivity times λ is 18.8 × 10⁻¹⁶ Ω m² in the ab plane and 201 along c, with a harmonic mean of 27.0.", "The mean plasma frequency is 1.55 eV for the majority spin and 3.74 eV for the minority spin, which add in squares. In these sums the two spins have 0.53 and 0.06 states per eV and atom, with root-mean-square velocities of 2.13 and 15.1 × 10⁵ m/s. With one relaxation time, the current's spin polarisation is 71%, in favour of the minority spin.", "The remaining notes are on the crystal's structure and ground state.", "The ground state's moments on uranium are the spins alone, without the orbital moments that spin–orbit coupling brings. The real moments on uranium, and their order, may be quite different, and in many such metals they vanish.", "The magnetic order is undecided, since the lowest states are too close to rank with confidence."]}, "run_times": {"this_property": ["r²SCAN+rVV10 single point with band energies, 11 runs (6 atoms, 576 k-points, spin-polarised): from 32 s (bands at 60 k-points) to 1.9 min (bands at 726 k-points) on 16 vCPUs, summing to 10 min.", "BoltzTraP2, band interpolation and Boltzmann transport, 5 runs (6 atoms, 10 bands): from 16 s (60 irreducible k-points) to 67 s (2,176 irreducible k-points) on 4 vCPUs (AMD EPYC), summing to 2.2 min.", "Together these used 2.8 vCPU-hours."]}}